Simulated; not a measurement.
{"material": "monolayer SnS on Ru(0001)", "family": "contacts to monolayer semiconductors", "design": {"channel": "SnS", "contact": "Ru", "face": null}, "system": "monolayer SnS on Ru(0001)", "channel": "SnS", "contact": "Ru", "contact_structure": "hcp", "contact_face": "(0001)", "method": "One unstrained sheet on a slab of the contact, relaxed in r²SCAN+rVV10 by our DFT code, with 0.1 eV of Gaussian smearing, from a structure that the learned potential PET-MAD had chosen and relaxed. The free sheet's HSE06 band edges, with spin–orbit shifts from r²SCAN in VASP, are placed by the electrostatic potential at the sheet's innermost atoms. The values are the cells' weighted mean.", "check_against_measurements": {"summary": "Against published spectra of 18 monolayers on clean conductors (such as those of Bruix et al.), hole barriers were 0.20 eV off (root mean square, and 0.64 at worst), and the change from one channel to another 0.13 eV off, while three monolayer transistors' electron barriers (Xing et al. and Liu et al.) were 0.16 to 0.63 eV under the calculated ones. The change from one contact to another is much less sure: in those spectra it was 0.23 eV off, no better than predicting no change (0.20), and in devices, mostly of thicker flakes that were calculated as one sheet, it was 0.34 eV off against 0.42, a gain that rests on one laboratory's series, with only 5 of 14 large calculated changes measured at half their size or more. One more measured contact gave no result, as its relaxation didn't settle. A later comparison, with one spectrum each of MoSSe, WSSe, PtTe₂, phosphorene, arsenene and PbI₂ (such as that of Sakano et al.), was worse: their hole barriers were 0.38 eV off (0.73 for phosphorene), and a change of channel 0.41 eV, against 0.73 for predicting none. Beyond those, only the dichalcogenides of Mo and W, PtSe₂, InSe and GaSe were compared. The other properties, the metallic compounds and most of the other contacts weren't.", "properties": {"electron barrier": {"bar": "missed, with an error of 0.23 eV in a change of contact in spectra, against 0.20 for predicting no change, though it met the bar in devices and, over all the spectra, for a change of channel", "least_change_taken_as_resolved": "0.45 eV"}, "hole barrier": {"bar": "missed, with an error of 0.23 eV in a change of contact in spectra, against 0.20 for predicting no change, though it met the bar in devices and, over all the spectra, for a change of channel", "least_change_taken_as_resolved": "0.45 eV"}}, "failed": {"a barrier's change between two contacts, against spectra": "an error in a change of 0.23 eV, against a bar of 0.40 and 0.20 for predicting no change, though it beat that against devices"}}, "limits": "This is an ideal, clean and static contact to an undoped sheet, unlike a metal that is evaporated straight onto one. The free sheet's edges are moved rigidly, which leaves out the contact's screening of the gap and the mixing of their states. Barriers read from transistors can be far lower. Only pure Fe, Co and Ni have spin, and no charge density wave is looked for, though a contact's free top layer can relax into one. The sheet can shift one thin slab's work function by up to about 0.3 eV.", "caution": "Some of these results are doubtful; see the notes after them.", "definitions": "The electron barrier is the sheet's conduction edge less the Fermi level, and the hole barrier the Fermi level less its valence edge. The spacing is between the two facing planes of atoms. The work of separation parts the two without letting either relax.", "free_sheet": {"structure": "puckered", "lattice_A": [3.959, 4.351], "ionisation_energy_eV": 5.134, "electron_affinity_eV": 2.996}, "values": {"electron_barrier_eV": 0.88, "hole_barrier_eV": 1.258, "work_function_of_slab_underside_eV": 5.078, "vacuum_level_change_on_adding_sheet_eV": -0.717, "rigid_work_of_separation_J_per_m2": 2.972, "spacing_between_outer_planes_A": 2.366}, "cells": [{"contact_thickness": "5 planes", "contact_strains": [0.0253, 0.0006], "area_A2": 103.35, "weight": 0.5, "values": {"electron_barrier_eV": 0.882, "hole_barrier_eV": 1.256, "work_function_of_slab_underside_eV": 5.044, "vacuum_level_change_on_adding_sheet_eV": -0.686, "rigid_work_of_separation_J_per_m2": 3.007, "spacing_between_outer_planes_A": 2.357}, "largest_force_eV_per_A": 0.017, "structure_from_learned_potential": {"cell_A": [[3.959, 8.701, 0.0], [-7.919, 8.701, 0.0], [0.0, 0.0, 28.486]], "symbols": ["Sn", "Sn", "S", "S", "Sn", "Sn", "S", "S", "Sn", "Sn", "S", "S", "Sn", "Sn", "S", "S", "Sn", "Sn", "S", "S", "Sn", "Sn", "S", "S", "Ru", "Ru", "Ru", "Ru", "Ru", "Ru", "Ru", "Ru", "Ru", "Ru", "Ru", "Ru", "Ru", "Ru", "Ru", "Ru", "Ru", "Ru", "Ru", "Ru", "Ru", "Ru", "Ru", "Ru", "Ru", "Ru", "Ru", "Ru", "Ru", "Ru", "Ru", "Ru", "Ru", "Ru", "Ru", "Ru", "Ru", "Ru", "Ru", "Ru", "Ru", "Ru", "Ru", "Ru", "Ru", "Ru", "Ru", "Ru", "Ru", "Ru", "Ru", "Ru", "Ru", "Ru", "Ru", "Ru", "Ru", "Ru", "Ru", "Ru", "Ru", "Ru", "Ru", "Ru", "Ru", "Ru", "Ru", "Ru", "Ru", "Ru", "Ru", "Ru", "Ru", "Ru", "Ru", "Ru", "Ru", "Ru", "Ru", "Ru"], "positions_A": [[-6.681, 10.608, 17.67], [-4.502, 13.233, 19.945], [-6.369, 11.424, 20.028], [-4.486, 13.338, 17.218], [-6.524, 15.9, 17.923], [-4.129, 17.336, 20.966], [-6.389, 15.926, 20.508], [-3.884, 17.107, 18.422], [-5.784, 19.686, 17.558], [-4.465, 21.774, 20.521], [-6.154, 19.915, 19.95], [-4.302, 22.644, 18.003], [-2.452, 6.826, 18.04], [-0.496, 8.872, 20.768], [-2.248, 6.907, 20.815], [-0.752, 8.77, 18.086], [-2.945, 10.447, 17.663], [-0.883, 13.732, 19.958], [-2.515, 11.601, 19.881], [-0.387, 12.402, 17.104], [-2.011, 15.365, 17.717], [-0.276, 17.231, 21.452], [-2.199, 15.48, 21.486], [-0.471, 17.431, 18.913], [0.003, -0.01, 15.387], [1.992, 4.383, 15.376], [-0.223, 2.73, 15.426], [1.74, 7.109, 15.355], [-0.499, 5.43, 15.452], [-2.72, 3.838, 15.451], [1.476, 9.755, 15.369], [-0.742, 8.203, 15.422], [-2.978, 6.564, 15.411], [-0.982, 10.894, 15.406], [-3.222, 9.234, 15.342], [-5.437, 7.646, 15.354], [-1.246, 13.648, 15.389], [-3.501, 11.99, 15.483], [-5.647, 10.324, 15.36], [-3.734, 14.696, 15.424], [2.392, 8.52, 13.326], [0.412, 4.169, 13.326], [-1.815, 2.538, 13.326], [0.165, 6.888, 13.326], [-2.062, 5.257, 13.326], [-0.33, 12.327, 13.326], [-0.082, 9.608, 13.326], [-2.31, 7.976, 13.326], [-4.537, 6.345, 13.326], [-2.557, 10.695, 13.326], [-4.784, 9.064, 13.326], [-3.052, 16.134, 13.326], [-2.804, 13.414, 13.326], [-5.032, 11.783, 13.326], [0.66, 1.45, 13.326], [2.64, 5.801, 13.326], [0.0, 0.0, 11.192], [1.98, 4.351, 11.192], [-0.248, 2.719, 11.192], [1.732, 7.07, 11.192], [-0.495, 5.438, 11.192], [-2.722, 3.807, 11.192], [1.485, 9.789, 11.192], [-0.742, 8.157, 11.192], [-2.97, 6.526, 11.192], [-0.99, 10.877, 11.192], [-3.217, 9.245, 11.192], [-5.444, 7.614, 11.192], [-1.237, 13.596, 11.192], [-3.464, 11.964, 11.192], [-5.692, 10.333, 11.192], [-3.712, 14.683, 11.192], [2.392, 8.52, 9.045], [0.412, 4.169, 9.045], [-1.815, 2.538, 9.045], [0.165, 6.888, 9.045], [-2.062, 5.257, 9.045], [-0.33, 12.327, 9.045], [-0.082, 9.608, 9.045], [-2.31, 7.976, 9.045], [-4.537, 6.345, 9.045], [-2.557, 10.695, 9.045], [-4.784, 9.064, 9.045], [-3.052, 16.134, 9.045], [-2.804, 13.414, 9.045], [-5.032, 11.783, 9.045], [0.66, 1.45, 9.045], [2.64, 5.801, 9.045], [0.0, 0.0, 7.0], [1.98, 4.351, 7.0], [-0.248, 2.719, 7.0], [1.732, 7.07, 7.0], [-0.495, 5.438, 7.0], [-2.722, 3.807, 7.0], [1.485, 9.789, 7.0], [-0.742, 8.157, 7.0], [-2.97, 6.526, 7.0], [-0.99, 10.877, 7.0], [-3.217, 9.245, 7.0], [-5.444, 7.614, 7.0], [-1.237, 13.596, 7.0], [-3.464, 11.964, 7.0], [-5.692, 10.333, 7.0], [-3.712, 14.683, 7.0]]}, "structure_after_dft": {"cell_A": [[3.959, 8.701, 0.0], [-7.919, 8.701, 0.0], [0.0, 0.0, 28.486]], "symbols": ["Sn", "Sn", "S", "S", "Sn", "Sn", "S", "S", "Sn", "Sn", "S", "S", "Sn", "Sn", "S", "S", "Sn", "Sn", "S", "S", "Sn", "Sn", "S", "S", "Ru", "Ru", "Ru", "Ru", "Ru", "Ru", "Ru", "Ru", "Ru", "Ru", "Ru", "Ru", "Ru", "Ru", "Ru", "Ru", "Ru", "Ru", "Ru", "Ru", "Ru", "Ru", "Ru", "Ru", "Ru", "Ru", "Ru", "Ru", "Ru", "Ru", "Ru", "Ru", "Ru", "Ru", "Ru", "Ru", "Ru", "Ru", "Ru", "Ru", "Ru", "Ru", "Ru", "Ru", "Ru", "Ru", "Ru", "Ru", "Ru", "Ru", "Ru", "Ru", "Ru", "Ru", "Ru", "Ru", "Ru", "Ru", "Ru", "Ru", "Ru", "Ru", "Ru", "Ru", "Ru", "Ru", "Ru", "Ru", "Ru", "Ru", "Ru", "Ru", "Ru", "Ru", "Ru", "Ru", "Ru", "Ru", "Ru", "Ru"], "positions_A": [[-6.632, 10.559, 17.661], [-4.497, 13.366, 19.835], [-6.345, 11.527, 19.942], [-4.474, 13.323, 17.121], [-6.662, 16.108, 17.881], [-4.191, 17.343, 21.012], [-6.395, 15.94, 20.518], [-3.905, 17.156, 18.457], [-5.764, 19.656, 17.51], [-4.475, 21.812, 20.444], [-6.19, 19.995, 19.861], [-4.327, 22.767, 17.962], [-2.467, 6.968, 17.99], [-0.552, 8.732, 21.134], [-2.331, 6.855, 20.999], [-0.794, 8.891, 18.531], [-2.799, 10.467, 17.612], [-0.865, 13.799, 19.895], [-2.534, 11.717, 19.814], [-0.358, 12.428, 17.074], [-2.048, 15.391, 17.669], [-0.32, 17.229, 21.465], [-2.263, 15.465, 21.431], [-0.431, 17.511, 18.902], [-0.005, -0.026, 15.36], [1.981, 4.375, 15.341], [-0.22, 2.72, 15.392], [1.726, 7.108, 15.327], [-0.502, 5.441, 15.427], [-2.711, 3.842, 15.409], [1.467, 9.743, 15.333], [-0.762, 8.178, 15.342], [-2.961, 6.586, 15.358], [-0.993, 10.883, 15.406], [-3.203, 9.229, 15.323], [-5.447, 7.638, 15.313], [-1.237, 13.638, 15.357], [-3.516, 11.996, 15.431], [-5.675, 10.301, 15.312], [-3.73, 14.689, 15.382], [2.392, 8.52, 13.303], [0.412, 4.169, 13.303], [-1.815, 2.538, 13.303], [0.165, 6.888, 13.303], [-2.062, 5.257, 13.303], [-0.33, 12.327, 13.303], [-0.082, 9.608, 13.303], [-2.31, 7.976, 13.303], [-4.537, 6.345, 13.303], [-2.557, 10.695, 13.303], [-4.784, 9.064, 13.303], [-3.052, 16.134, 13.303], [-2.804, 13.414, 13.303], [-5.032, 11.783, 13.303], [0.66, 1.45, 13.303], [2.64, 5.801, 13.303], [0.0, 0.0, 11.186], [1.98, 4.351, 11.186], [-0.248, 2.719, 11.186], [1.732, 7.07, 11.186], [-0.495, 5.438, 11.186], [-2.722, 3.807, 11.186], [1.485, 9.789, 11.186], [-0.742, 8.157, 11.186], [-2.97, 6.526, 11.186], [-0.99, 10.877, 11.186], [-3.217, 9.245, 11.186], [-5.444, 7.614, 11.186], [-1.237, 13.596, 11.186], [-3.464, 11.964, 11.186], [-5.692, 10.333, 11.186], [-3.712, 14.683, 11.186], [2.392, 8.52, 9.058], [0.412, 4.169, 9.058], [-1.815, 2.538, 9.058], [0.165, 6.888, 9.058], [-2.062, 5.257, 9.058], [-0.33, 12.327, 9.058], [-0.082, 9.608, 9.058], [-2.31, 7.976, 9.058], [-4.537, 6.345, 9.058], [-2.557, 10.695, 9.058], [-4.784, 9.064, 9.058], [-3.052, 16.134, 9.058], [-2.804, 13.414, 9.058], [-5.032, 11.783, 9.058], [0.66, 1.45, 9.058], [2.64, 5.801, 9.058], [0.0, 0.0, 7.031], [1.98, 4.351, 7.031], [-0.248, 2.719, 7.031], [1.732, 7.07, 7.031], [-0.495, 5.438, 7.031], [-2.722, 3.807, 7.031], [1.485, 9.789, 7.031], [-0.742, 8.157, 7.031], [-2.97, 6.526, 7.031], [-0.99, 10.877, 7.031], [-3.217, 9.245, 7.031], [-5.444, 7.614, 7.031], [-1.237, 13.596, 7.031], [-3.464, 11.964, 7.031], [-5.692, 10.333, 7.031], [-3.712, 14.683, 7.031]]}}, {"contact_thickness": "6 planes", "contact_strains": [0.0253, 0.0006], "area_A2": 103.35, "weight": 0.5, "values": {"electron_barrier_eV": 0.878, "hole_barrier_eV": 1.26, "work_function_of_slab_underside_eV": 5.112, "vacuum_level_change_on_adding_sheet_eV": -0.748, "rigid_work_of_separation_J_per_m2": 2.937, "spacing_between_outer_planes_A": 2.374}, "largest_force_eV_per_A": 0.029, "structure_from_learned_potential": {"cell_A": [[3.959, 8.701, 0.0], [-7.919, 8.701, 0.0], [0.0, 0.0, 30.594]], "symbols": ["Sn", "Sn", "S", "S", "Sn", "Sn", "S", "S", "Sn", "Sn", "S", "S", "Sn", "Sn", "S", "S", "Sn", "Sn", "S", "S", "Sn", "Sn", "S", "S", "Ru", "Ru", "Ru", "Ru", "Ru", "Ru", "Ru", "Ru", "Ru", "Ru", "Ru", "Ru", "Ru", "Ru", "Ru", "Ru", "Ru", "Ru", "Ru", "Ru", "Ru", "Ru", "Ru", "Ru", "Ru", "Ru", "Ru", "Ru", "Ru", "Ru", "Ru", "Ru", "Ru", "Ru", "Ru", "Ru", "Ru", "Ru", "Ru", "Ru", "Ru", "Ru", "Ru", "Ru", "Ru", "Ru", "Ru", "Ru", "Ru", "Ru", "Ru", "Ru", "Ru", "Ru", "Ru", "Ru", "Ru", "Ru", "Ru", "Ru", "Ru", "Ru", "Ru", "Ru", "Ru", "Ru", "Ru", "Ru", "Ru", "Ru", "Ru", "Ru", "Ru", "Ru", "Ru", "Ru", "Ru", "Ru", "Ru", "Ru", "Ru", "Ru", "Ru", "Ru", "Ru", "Ru", "Ru", "Ru", "Ru", "Ru", "Ru", "Ru", "Ru", "Ru", "Ru", "Ru"], "positions_A": [[-6.677, 10.632, 19.795], [-4.486, 13.243, 22.067], [-6.361, 11.432, 22.156], [-4.483, 13.34, 19.34], [-6.524, 15.905, 20.046], [-4.109, 17.347, 23.076], [-6.373, 15.932, 22.626], [-3.878, 17.118, 20.524], [-5.78, 19.681, 19.687], [-4.456, 21.785, 22.651], [-6.161, 19.938, 22.072], [-4.296, 22.649, 20.133], [-2.45, 6.826, 20.156], [-0.492, 8.86, 22.9], [-2.247, 6.896, 22.942], [-0.745, 8.772, 20.219], [-2.946, 10.454, 19.785], [-0.855, 13.719, 22.073], [-2.506, 11.603, 22.006], [-0.38, 12.399, 19.225], [-2.011, 15.372, 19.843], [-0.265, 17.23, 23.567], [-2.195, 15.487, 23.594], [-0.464, 17.431, 21.03], [0.003, -0.009, 17.514], [1.991, 4.382, 17.502], [-0.224, 2.731, 17.552], [1.74, 7.108, 17.48], [-0.497, 5.432, 17.577], [-2.721, 3.838, 17.576], [1.476, 9.757, 17.494], [-0.742, 8.203, 17.546], [-2.978, 6.564, 17.533], [-0.981, 10.895, 17.533], [-3.222, 9.233, 17.47], [-5.437, 7.645, 17.478], [-1.245, 13.647, 17.517], [-3.501, 11.992, 17.608], [-5.647, 10.324, 17.487], [-3.733, 14.697, 17.547], [2.392, 8.52, 15.453], [0.412, 4.169, 15.453], [-1.815, 2.538, 15.453], [0.165, 6.888, 15.453], [-2.062, 5.257, 15.453], [-0.33, 12.327, 15.453], [-0.082, 9.608, 15.453], [-2.31, 7.976, 15.453], [-4.537, 6.345, 15.453], [-2.557, 10.695, 15.453], [-4.784, 9.064, 15.453], [-3.052, 16.134, 15.453], [-2.804, 13.414, 15.453], [-5.032, 11.783, 15.453], [0.66, 1.45, 15.453], [2.64, 5.801, 15.453], [0.0, 0.0, 13.31], [1.98, 4.351, 13.31], [-0.248, 2.719, 13.31], [1.732, 7.07, 13.31], [-0.495, 5.438, 13.31], [-2.722, 3.807, 13.31], [1.485, 9.789, 13.31], [-0.742, 8.157, 13.31], [-2.97, 6.526, 13.31], [-0.99, 10.877, 13.31], [-3.217, 9.245, 13.31], [-5.444, 7.614, 13.31], [-1.237, 13.596, 13.31], [-3.464, 11.964, 13.31], [-5.692, 10.333, 13.31], [-3.712, 14.683, 13.31], [2.392, 8.52, 11.195], [0.412, 4.169, 11.195], [-1.815, 2.538, 11.195], [0.165, 6.888, 11.195], [-2.062, 5.257, 11.195], [-0.33, 12.327, 11.195], [-0.082, 9.608, 11.195], [-2.31, 7.976, 11.195], [-4.537, 6.345, 11.195], [-2.557, 10.695, 11.195], [-4.784, 9.064, 11.195], [-3.052, 16.134, 11.195], [-2.804, 13.414, 11.195], [-5.032, 11.783, 11.195], [0.66, 1.45, 11.195], [2.64, 5.801, 11.195], [0.0, 0.0, 9.044], [1.98, 4.351, 9.044], [-0.248, 2.719, 9.044], [1.732, 7.07, 9.044], [-0.495, 5.438, 9.044], [-2.722, 3.807, 9.044], [1.485, 9.789, 9.044], [-0.742, 8.157, 9.044], [-2.97, 6.526, 9.044], [-0.99, 10.877, 9.044], [-3.217, 9.245, 9.044], [-5.444, 7.614, 9.044], [-1.237, 13.596, 9.044], [-3.464, 11.964, 9.044], [-5.692, 10.333, 9.044], [-3.712, 14.683, 9.044], [2.392, 8.52, 7.0], [0.412, 4.169, 7.0], [-1.815, 2.538, 7.0], [0.165, 6.888, 7.0], [-2.062, 5.257, 7.0], [-0.33, 12.327, 7.0], [-0.082, 9.608, 7.0], [-2.31, 7.976, 7.0], [-4.537, 6.345, 7.0], [-2.557, 10.695, 7.0], [-4.784, 9.064, 7.0], [-3.052, 16.134, 7.0], [-2.804, 13.414, 7.0], [-5.032, 11.783, 7.0], [0.66, 1.45, 7.0], [2.64, 5.801, 7.0]]}, "structure_after_dft": {"cell_A": [[3.959, 8.701, 0.0], [-7.919, 8.701, 0.0], [0.0, 0.0, 30.594]], "symbols": ["Sn", "Sn", "S", "S", "Sn", "Sn", "S", "S", "Sn", "Sn", "S", "S", "Sn", "Sn", "S", "S", "Sn", "Sn", "S", "S", "Sn", "Sn", "S", "S", "Ru", "Ru", "Ru", "Ru", "Ru", "Ru", "Ru", "Ru", "Ru", "Ru", "Ru", "Ru", "Ru", "Ru", "Ru", "Ru", "Ru", "Ru", "Ru", "Ru", "Ru", "Ru", "Ru", "Ru", "Ru", "Ru", "Ru", "Ru", "Ru", "Ru", "Ru", "Ru", "Ru", "Ru", "Ru", "Ru", "Ru", "Ru", "Ru", "Ru", "Ru", "Ru", "Ru", "Ru", "Ru", "Ru", "Ru", "Ru", "Ru", "Ru", "Ru", "Ru", "Ru", "Ru", "Ru", "Ru", "Ru", "Ru", "Ru", "Ru", "Ru", "Ru", "Ru", "Ru", "Ru", "Ru", "Ru", "Ru", "Ru", "Ru", "Ru", "Ru", "Ru", "Ru", "Ru", "Ru", "Ru", "Ru", "Ru", "Ru", "Ru", "Ru", "Ru", "Ru", "Ru", "Ru", "Ru", "Ru", "Ru", "Ru", "Ru", "Ru", "Ru", "Ru", "Ru", "Ru"], "positions_A": [[-6.632, 10.568, 19.783], [-4.499, 13.372, 21.951], [-6.351, 11.536, 22.065], [-4.467, 13.321, 19.244], [-6.668, 16.1, 20.01], [-4.196, 17.342, 23.151], [-6.4, 15.943, 22.664], [-3.917, 17.171, 20.59], [-5.766, 19.646, 19.636], [-4.476, 21.819, 22.57], [-6.195, 20.008, 21.983], [-4.326, 22.756, 20.08], [-2.47, 6.946, 20.122], [-0.557, 8.733, 23.272], [-2.337, 6.864, 23.146], [-0.802, 8.881, 20.663], [-2.793, 10.446, 19.736], [-0.867, 13.802, 22.002], [-2.535, 11.72, 21.925], [-0.358, 12.428, 19.196], [-2.062, 15.422, 19.796], [-0.334, 17.229, 23.594], [-2.269, 15.46, 23.551], [-0.448, 17.512, 21.026], [-0.011, -0.019, 17.465], [1.989, 4.38, 17.45], [-0.228, 2.722, 17.502], [1.724, 7.114, 17.44], [-0.503, 5.443, 17.534], [-2.715, 3.848, 17.512], [1.468, 9.751, 17.447], [-0.76, 8.169, 17.453], [-2.96, 6.584, 17.47], [-0.991, 10.888, 17.514], [-3.205, 9.236, 17.434], [-5.443, 7.639, 17.428], [-1.231, 13.635, 17.462], [-3.51, 11.999, 17.542], [-5.678, 10.305, 17.426], [-3.73, 14.69, 17.494], [2.392, 8.52, 15.424], [0.412, 4.169, 15.424], [-1.815, 2.538, 15.424], [0.165, 6.888, 15.424], [-2.062, 5.257, 15.424], [-0.33, 12.327, 15.424], [-0.082, 9.608, 15.424], [-2.31, 7.976, 15.424], [-4.537, 6.345, 15.424], [-2.557, 10.695, 15.424], [-4.784, 9.064, 15.424], [-3.052, 16.134, 15.424], [-2.804, 13.414, 15.424], [-5.032, 11.783, 15.424], [0.66, 1.45, 15.424], [2.64, 5.801, 15.424], [0.0, 0.0, 13.317], [1.98, 4.351, 13.317], [-0.248, 2.719, 13.317], [1.732, 7.07, 13.317], [-0.495, 5.438, 13.317], [-2.722, 3.807, 13.317], [1.485, 9.789, 13.317], [-0.742, 8.157, 13.317], [-2.97, 6.526, 13.317], [-0.99, 10.877, 13.317], [-3.217, 9.245, 13.317], [-5.444, 7.614, 13.317], [-1.237, 13.596, 13.317], [-3.464, 11.964, 13.317], [-5.692, 10.333, 13.317], [-3.712, 14.683, 13.317], [2.392, 8.52, 11.179], [0.412, 4.169, 11.179], [-1.815, 2.538, 11.179], [0.165, 6.888, 11.179], [-2.062, 5.257, 11.179], [-0.33, 12.327, 11.179], [-0.082, 9.608, 11.179], [-2.31, 7.976, 11.179], [-4.537, 6.345, 11.179], [-2.557, 10.695, 11.179], [-4.784, 9.064, 11.179], [-3.052, 16.134, 11.179], [-2.804, 13.414, 11.179], [-5.032, 11.783, 11.179], [0.66, 1.45, 11.179], [2.64, 5.801, 11.179], [0.0, 0.0, 9.061], [1.98, 4.351, 9.061], [-0.248, 2.719, 9.061], [1.732, 7.07, 9.061], [-0.495, 5.438, 9.061], [-2.722, 3.807, 9.061], [1.485, 9.789, 9.061], [-0.742, 8.157, 9.061], [-2.97, 6.526, 9.061], [-0.99, 10.877, 9.061], [-3.217, 9.245, 9.061], [-5.444, 7.614, 9.061], [-1.237, 13.596, 9.061], [-3.464, 11.964, 9.061], [-5.692, 10.333, 9.061], [-3.712, 14.683, 9.061], [2.392, 8.52, 7.041], [0.412, 4.169, 7.041], [-1.815, 2.538, 7.041], [0.165, 6.888, 7.041], [-2.062, 5.257, 7.041], [-0.33, 12.327, 7.041], [-0.082, 9.608, 7.041], [-2.31, 7.976, 7.041], [-4.537, 6.345, 7.041], [-2.557, 10.695, 7.041], [-4.784, 9.064, 7.041], [-3.052, 16.134, 7.041], [-2.804, 13.414, 7.041], [-5.032, 11.783, 7.041], [0.66, 1.45, 7.041], [2.64, 5.801, 7.041]]}}], "notes_on_the_results": {"notes": ["a bond in the sheet has changed by over 10%, so the barriers only say where the free sheet's edges would lie"]}, "run_times": ["starting structure from the learned potential PET-MAD, 2 runs (104 to 120 atoms): 194 to 234 s each on 16 vCPUs (AMD EPYC).", "r²SCAN+rVV10 relaxation in our DFT code, 2 runs (104 to 120 atoms): 382 to 830 s each on 60 vCPUs (AMD EPYC).", "r²SCAN+rVV10 single point in our DFT code, 2 runs (104 to 120 atoms): 139 to 470 s each on 60 vCPUs (AMD EPYC, Intel Xeon).", "r²SCAN+rVV10 single points on the whole and its two parts in our DFT code, 2 runs (104 to 120 atoms): 155 to 542 s each on 60 vCPUs (AMD EPYC, Intel Xeon)."]}